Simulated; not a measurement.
{"formula": "Fe3V(PO4)4", "space_group": "Pm", "property": "band gap", "method": {"name": "HSE06, without phonons or spin–orbit coupling", "program": "dft", "known_error": "In our tests on 44 magnetic insulators of 3d metals, HSE06 missed the measured gap, mostly an edge of absorption, by 0.7 eV on average, and was usually too wide."}, "notes": ["Whether the gap is direct is judged in the zone of the magnetic cell, which is twice as large as the crystal's primitive cell and folds its bands.", "HSE06 can hold up moments and open a false gap in a compound that is really a metal, as many with one d electron or a mixed valence are.", "The remaining notes are on the crystal's structure and ground state.", "r²SCAN+U can choose the wrong magnetic order, or give one to a crystal that really has none."], "values": {"band_gap_eV": 2.38, "gap_type": "indirect", "least_direct_gap_eV": 2.49, "sizes_of_the_largest_moments_within_atomic_spheres_μB": {"Fe": 4.01, "V": 1.5}}, "structure": {"cell": {"a": 4.824, "b": 5.812, "c": 9.878, "beta": 89.78}, "sites": [["Fe", "1a", 0, 0, 0], ["Fe", "1a", 0.4215, 0, 0.4985], ["Fe", "1b", 0.5009, 0.5, 0.9522], ["V", "1b", 0.9306, 0.5, 0.4565], ["P", "1a", 0.5537, 0, 0.8206], ["P", "1a", 0.8661, 0, 0.3216], ["P", "1b", 0.0521, 0.5, 0.1301], ["P", "1b", 0.3642, 0.5, 0.6319], ["O", "1a", 0.1759, 0, 0.3459], ["O", "1a", 0.244, 0, 0.8454], ["O", "1a", 0.616, 0, 0.6702], ["O", "1a", 0.8054, 0, 0.1709], ["O", "1b", 0.1103, 0.5, 0.2803], ["O", "1b", 0.3018, 0.5, 0.7817], ["O", "1b", 0.6719, 0.5, 0.6049], ["O", "1b", 0.7429, 0.5, 0.1055], ["O", "2c", 0.2004, 0.2956, 0.0556], ["O", "2c", 0.2158, 0.2957, 0.557], ["O", "2c", 0.7005, 0.2047, 0.895], ["O", "2c", 0.719, 0.2052, 0.3953]], "relaxed_in": "r²SCAN+U (U = 2.5 eV on Fe and 1 eV on V)", "starting_structure": "a calculated one from the Materials Project"}, "ground_state": {"method": "r²SCAN+U", "program": "dft", "energy_above_hull_meV_per_atom": 12, "band_gap_eV": 1.19, "magnetic_order": "antiferromagnetic"}, "run_times": {"this_property": ["HSE06 single point with band energies (48 atoms, 18 k-points, bands at 7 k-points, spin-polarised): 1.8 min on 32 vCPUs (AMD EPYC)."]}}